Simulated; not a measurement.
{"step": "CO* → C* + O*", "covered_by": "Si*, 21 in the cell, or 13.7 a nm²", "face": "NbSi₂(10-12)", "about": "Part of a network of reactions for the thermal atomic layer deposition of NbSi2 on itself. The slab was cut from the crystal at rev-vdW-DF2's lattice (a = 4.810, c = 6.607 Å), and is 7.6 Å thick, with its lowest 52% of atoms held and Si outermost. In rev-vdW-DF2 it had the lowest surface energy, by only 1 to 3%, of 24 endings of 6 low-index faces that aren't polar, each in its smallest cell, at chemical potentials midway between those of the film's equilibria with its two neighbouring solids. In rev-vdW-DF2's tests of this slab with Cl, CO and an adatom, a finer k-mesh than the energies' moved an energy of adsorption by up to 0.006 eV (0.5%), a wider cell (where the site was the same) by 0.01 eV (1.0%), and more held layers by 0.03 eV (2.5%), where the percentages are of those energies' mean size.", "method": "Plane-wave PAW DFT in our DFT code. rev-vdW-DF2 made the structures and vibrations, from starts that learned potentials proposed, and r²SCAN+rVV10, optB88-vdW and RPBE are single points on those structures. optB88-vdW is close kin to rev-vdW-DF2, so their agreement shows little. RPBE has no dispersion, so it binds large fragments too weakly, to the slab and to each other. A star marks what is adsorbed. Energies are electronic, with no zero-point energy unless they say so. PET-MAD ran with D3 dispersion. The slab is Nb27Si60, with its lowest 45 atoms held, in a cell of 1.53 nm² by 22.5 Å, with a dipole correction. Its k-mesh is 2×2 shifted for structures and 3×3 shifted for energies, which are extrapolated from a Gaussian smearing of 0.2 eV. Each energy had a search for lower electronic states. rev-vdW-DF2's also tested for a magnet, and the other methods have spin only where it found one. In a bond or a structure the slab's atoms are marked (s) and the layer's (l), and z is from the slab's highest atom under the layer alone. Atoms count as bonded within 1.22 times the sum of their covalent radii plus 0.1 Å, and hollows of different stacking aren't told apart. Wavenumbers are with the slab held still, so by the reduced mass the stretch of a bond to one of its atoms is too low, by up to about half where that atom is much the lighter. The layer is held still too, so the stretch of a heavy atom's bond to one of its light atoms can be several times too low. The layer serves as the surface. Its atoms stay near their places in the lowest arrangement found in which all touch the slab, and none of the slab's moves by over about 1.8 Å. Each energy is taken against that layer alone. Whatever the equation names is added to the whole layer. Whether such a layer would form, or last at a process's temperature, isn't tested here. Each reactant and product is at its lowest found, in a cell of its own with the whole layer.", "the_layer_alone_in_rev-vdW-DF2": {"copies_by_their_bonds": {"Si to 1 Nb and 1 Si": 9, "Si to 1 Si": 4, "Si to 2 Nb and 2 Si": 2, "Si to 1 Nb and 3 Si": 2, "Si to 1 Nb and 2 Si": 2, "Si to 2 Nb and 1 Si": 1, "Si to 2 Si": 1}, "contacts_of_bonding_length_between_copies": {"Si–Si": 29}}, "search": "The learned potential PET-MAD began 18 scans and 40 guesses with the bonds half made, and refined the lowest. DFT tried 1 of its lowest paths, and a lower one may exist. Moves between sites are taken to be faster than the step.", "known_errors": ["Against 15 barriers of small molecules on Ru, Rh, Ir and NiAl, derived from measurements (three are those of functionals that match molecular beams, one of them RPBE), the mean absolute error was 0.41 eV (46% of the mean size) in rev-vdW-DF2, 0.50 (55%) in r²SCAN+rVV10, 0.35 (39%) in optB88-vdW and 0.16 (18%) in RPBE. On average rev-vdW-DF2 put the 7 from the gas 0.56 eV (77%) too low, the 5 splittings on the surface 0.29 eV (31%) too low and the 3 recombinations 0.28 eV (22%) too high. In rev-vdW-DF2, 29 differences between them of over 0.2 eV (0.87 on average) were 58% off, and 86% had the right sign. So rev-vdW-DF2 missed our pass mark (0.2 eV and 25%, with differences under 50% off and 85% right in sign). RPBE met it. Trends between faces are barely tested. No measured case had a halogen, a precursor or a large ligand, or was on Mo or a silicide.", "That check is of clean faces. Among spectators only two values were checked, water's binding among O on Ru and CO's barrier to burning among O on Rh (with 0.44 of a layer, against the measured 0.5), and the mean absolute error was 0.18 eV (20% of the mean size) in rev-vdW-DF2, 0.33 (37%) in r²SCAN+rVV10, 0.18 (21%) in optB88-vdW and 0.27 (30%) in RPBE. These are too few for a pass.", "A lower arrangement may exist. A fragment that is no step's reactant has seldom had such a start.", "Of 161 random states and tops on covered faces, a search twice as long from another seed found one lower by over 0.1 eV for 29 (18%), by 1.12 eV at most, and only a higher one for 25. It found one for 1 of the 2 that had none.", "In 14 random cases with no spin in the narrower cells, VASP's r²SCAN+rVV10 gave the saddles' heights over their two ends within 0.008 eV of this program's on average (1.0% of their mean size), and 0.04 eV at worst."], "outcome": "The top is a saddle that was converged on DFT's forces, with a negative curvature along its mode. DFT relaxations from its two sides gave the structures before and after it. Those could stop at 0.05 eV/Å, so either may be a shelf and no true minimum.", "top_above_the_reactants_eV": {"covered": {"rev-vdW-DF2": 0.84, "r²SCAN+rVV10": 0.91, "optB88-vdW": 0.75, "RPBE": 0.81, "range": "0.16 eV, 19% of their mean size (0.16 eV without RPBE)"}, "clean": {"rev-vdW-DF2": 1.04, "r²SCAN+rVV10": 1.14, "optB88-vdW": 1.02, "RPBE": 1.43}}, "top_above_the_free_molecule_eV": {"covered": {"rev-vdW-DF2": -0.32, "r²SCAN+rVV10": -0.52, "optB88-vdW": -0.39, "RPBE": 0.44, "range": "0.96 eV, 230% of their mean size (0.20 eV without RPBE)", "signs": "differ, but only by RPBE's"}, "clean": {"rev-vdW-DF2": -0.37, "r²SCAN+rVV10": -0.32, "optB88-vdW": -0.35, "RPBE": 0.41}}, "top_above_the_products_eV": {"covered": {"rev-vdW-DF2": 2.11, "r²SCAN+rVV10": 2.37, "optB88-vdW": 2.08, "RPBE": 2.04, "range": "0.33 eV, 15% of their mean size (0.29 eV without RPBE)"}, "clean": {"rev-vdW-DF2": 2.07, "r²SCAN+rVV10": 2.2, "optB88-vdW": 2.17, "RPBE": 1.96}}, "reaction_energy_eV": {"covered": {"rev-vdW-DF2": -1.27, "r²SCAN+rVV10": -1.47, "optB88-vdW": -1.32, "RPBE": -1.22, "range": "0.25 eV, 19% of their mean size (0.20 eV without RPBE)", "signs": "agree"}, "clean": {"rev-vdW-DF2": -1.03, "r²SCAN+rVV10": -1.07, "optB88-vdW": -1.15, "RPBE": -0.53}}, "rise_of_the_top_from_the_clean_face_eV": {"rev-vdW-DF2": 0.05, "r²SCAN+rVV10": -0.2, "optB88-vdW": -0.04, "RPBE": 0.03, "range": "0.25 eV, of values near zero (0.25 eV without RPBE)", "signs": "differ"}, "rates": {"about": "By transition-state theory, at kT/h over the highest in free energy of the top and the two sides, with no tunnelling, diffusion or count of equivalent paths. Where two fragments meet, a constant is per site, and is to be multiplied by both coverages. The adsorbate's atoms vibrate harmonically on a rigid slab, with imaginary modes and those under 50 cm⁻¹ raised to that, which understates the entropy of what is loosely bound. They leave out the layer's own vibrations and the entropy of its arrangements.", "°C": [200, 300, 400], "forward": {"rev-vdW-DF2_zero_point_change_to_the_top_eV": -0.04, "rev-vdW-DF2_prefactor_over_the_top_at_300_°C_per_s": "1.2e+13", "log10_rate_constant_per_s": {"rev-vdW-DF2": [4.5, 6.0, 7.1], "r²SCAN+rVV10": [3.8, 5.5, 6.6], "optB88-vdW": [5.4, 6.8, 7.8], "RPBE": [4.8, 6.3, 7.3], "range": [1.6, 1.3, 1.2], "range_without_RPBE": [1.6, 1.3, 1.2]}}, "backward": {"rev-vdW-DF2_zero_point_change_to_the_top_eV": -0.03, "rev-vdW-DF2_prefactor_over_the_top_at_300_°C_per_s": "1.2e+13", "log10_rate_constant_per_s": {"rev-vdW-DF2": [-9.1, -5.2, -2.4], "r²SCAN+rVV10": [-11.9, -7.5, -4.4], "optB88-vdW": [-8.8, -4.9, -2.2], "RPBE": [-8.3, -4.5, -1.9], "range": [3.6, 3.0, 2.5], "range_without_RPBE": [3.1, 2.6, 2.2]}}, "from_the_gas": {"about": "Of an ideal gas that is trapped at every collision, and then either leaves or takes this step, on 15 sites a nm².", "collisions_per_site_and_s_at_10_Pa": [15000.0, 14000.0, 13000.0], "log10_chance_per_collision": {"rev-vdW-DF2": [-0.9, -1.4, -1.7], "r²SCAN+rVV10": [0.0, -0.1, -0.4], "optB88-vdW": [-0.4, -0.8, -1.2], "RPBE": [-8.9, -8.0, -7.4], "range": [8.9, 7.9, 7.0], "range_without_RPBE": [0.9, 1.3, 1.3]}}}, "in_rev-vdW-DF2": {"apart": {"CO*": "C to 3 Si; O to 1 Si", "C*": "C to 4 Si", "O*": "O to 2 Si"}, "along_the_path": {"before": {"eV_against_the_top_on_the_structures_mesh": -0.85, "parting_C1–O2_Å": 1.42, "bonded": "C to 3 Si; O to 1 Si"}, "top": {"eV_against_the_top_on_the_structures_mesh": 0.0, "parting_C1–O2_Å": 2.15, "bonded": "C to 3 Si; O to 1 Si"}, "after": {"eV_against_the_top_on_the_structures_mesh": -1.05, "parting_C1–O2_Å": 3.16, "bonded": "C to 3 Si; O to 2 Si"}}, "at_the_top": {"bonds_to_the_slab_Å": {"C1–Si(l)": [1.81, 1.82], "C1–Si(s)": [1.9], "O2–Si(l)": [1.59]}, "bader_charge_e": -3.4, "bader_charges_e": {"C1": -2.1, "O2": -1.29}, "work_function_eV": {"the_layer_alone": 4.68, "with_it": 4.83}, "wavenumbers_cm-1": "266i 164 318 517 770 855", "structure_Å": "C1 0.00 0.00 1.74; O2 -1.93 0.65 2.43; Si(s) -0.13 -0.09 -0.16; Si(l) 1.40 1.13 1.60; Si(l) -0.21 -1.81 1.72; Si(l) -2.70 0.93 1.08"}}, "doubts": ["Some of these results are doubtful; see the notes after them."], "notes_on_the_results": {"doubts": ["CO* moves distant atoms of the slab or the layer by up to 0.47 Å, so its energy may include a change of the face itself.", "O* on the clean face moves an atom of the slab by 0.78 Å, so it doesn't simply lie on the face as that was cut.", "The top moves distant atoms of the slab or the layer by up to 0.54 Å, so its energy may include a change of the face itself."]}, "run_times": ["a search for a fragment's layers with the learned potential PET-MAD (120 atoms): 4,608 s on 16 vCPUs (AMD EPYC).", "anneals by molecular dynamics, and relaxations with a learned potential, and not DFT (108 atoms): 109 s on one shared H100.", "relaxations with a learned potential, and not DFT (108 atoms): 1 s on one shared H100.", "rev-vdW-DF2 relaxation of a slab in our DFT code, 5 runs (108 atoms): 67 to 102 s each on 16 vCPUs (AMD EPYC).", "rev-vdW-DF2 single point on a slab in our DFT code, with a search for lower electronic states, 4 runs (108 to 110 atoms): 27 to 335 s each on 16 vCPUs (AMD EPYC, Intel Xeon).", "a search for a fragment's poses with the learned potential PET-MAD (110 atoms): 216 s on 16 vCPUs (AMD EPYC).", "a search for a step's saddles with the learned potential PET-MAD (110 atoms): 986 s on 16 vCPUs (AMD EPYC).", "rev-vdW-DF2 search for a saddle and its ends in our DFT code, with the learned potential PET-MAD choosing the steps (110 atoms): 842 s on 16 vCPUs (AMD EPYC).", "r²SCAN+rVV10 single point on a slab in our DFT code, with a search for lower electronic states, 2 runs (108 to 110 atoms): 172 to 440 s each on 16 vCPUs (AMD EPYC, Intel Xeon).", "optB88-vdW single point on a slab in our DFT code, with a search for lower electronic states, 2 runs (108 to 110 atoms): 47 to 60 s each on 16 vCPUs (AMD EPYC).", "RPBE single point on a slab in our DFT code, with a search for lower electronic states, 2 runs (108 to 110 atoms): 30 to 50 s each on 16 vCPUs (AMD EPYC).", "rev-vdW-DF2 force constants of an adsorbate by finite differences in our DFT code (110 atoms): 472 s on 16 vCPUs (Intel Xeon)."]}